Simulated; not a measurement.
{"material": "amorphous SiO₂/largely crystalline HfO₂ with an oxide layer of 50% V and 50% Zr", "family": "dipole layers between amorphous silica and largely crystalline hafnia", "design": {"dopant": "V", "codopant": "Zr", "share": 50}, "added_cations_1e14_per_cm2": {"V": 3.63, "Zr": 3.63}, "method": "Learned potentials made this structure. NEP89 quenched the two films, and PET-MAD relaxed them, and then, with every mass set to 25 u, melted the middle of the stack at 5000 K, held it at 3200 K for 4.5 ps, cooled it to 1400 K in 9 ps and then to 100 K, and relaxed it. r²SCAN at 500 eV (PAW, Γ point, dipole correction) then relaxed it for up to 12 steps, towards 0.12 eV/Å. Atoms tagged 0 stayed where the potentials put them, and those tagged 2 moved as one body. The undoped stacks' and crystalline oxides' values were calculated beforehand in the DFT code, with the same PAW files. A threshold shift is the vacuum step of a blank, which is the same stack with a layer of HfO₂, less this stack's.", "check_against_measurements": "This method missed its check: for six elements, differences between mean shifts were 0.32 V off, where 0.25 was allowed and predicting no change gives 0.44. That supports a large change's direction, and not its size. The other quantities are unchecked. No measured shift was compared for V. No measured shift was compared for Zr.", "limits": "There is no silicon channel, gate metal or fixed charge, and the layer was put at the interface by hand. The potentials have no explicit long-range electrostatics. PET-MAD's energies favour large dipoles more than r²SCAN's do, so it probably exaggerates differences between layers. The slab's free faces can set its gap. The melt's height is fixed by an assumed volume for each oxide, which the added thickness mostly repeats.", "note": "This is one small glass. Its step scatters from glass to glass by 0.6 to 1.2 V, depending on the layer, so only the mean of many is a prediction. A state's shares are as the DFT code divides it among the atoms, and another division would give other shares.", "zero_of_the_shifts": "The blank only adds HfO₂ to HfO₂, which should shift nothing, yet its vacuum step lies 0.26 ± 0.05 V from that of the stack with no layer, for an unknown cause. So the zero of these shifts is unsure by about that much, and those from the blank were mostly more negative than the measured ones. This layer's mean shift is negative from the blank and positive from the stack with no layer, so the calculation doesn't show which way it moves a threshold.", "threshold_shift_of_all_cells_V": {"mean": -0.211, "standard_error": 0.069, "cells": 127, "mean_from_the_stack_with_no_layer": 0.052}, "r2SCAN": {"vacuum_step_hafnia_less_silica_eV": 0.262, "slab_gap_eV": 1.338, "highest_filled_state_shares": {"O": 0.96, "Si": 0.0, "Hf": 0.04, "Zr": 0.0, "V": 0.0}, "lowest_empty_state_shares": {"O": 0.27, "Si": 0.01, "Hf": 0.01, "Zr": 0.01, "V": 0.7}, "threshold_shift_V": -2.116, "largest_force_left_eV_per_angstrom": 0.09, "dopants": {"V": {"effective_coordination_number": 3.71, "oxygen_bond_angstrom": 1.705, "share_of_its_oxygens_on_Si": 0.19, "share_of_its_oxygens_on_Hf": 0.5}, "Zr": {"effective_coordination_number": 4.89, "oxygen_bond_angstrom": 2.062, "share_of_its_oxygens_on_Si": 0.21, "share_of_its_oxygens_on_Hf": 0.58}}, "Si_O_Si_bridges": 43, "oxygens_on_one_Si": 10, "O_O_bonds": 0}, "structure_from_the_learned_potentials": {"cell_angstrom": [10.5, 10.5, 30.0], "elements": "O O O O O O O O O O Si O O Si O Si O Si Si Si O O Si O Si Si O O O O O O O O O Si Si Si Si O O O O Si Si Si Si O O O O O O Si O Si Si Si O Si Si O O O Si O O O O O O O Hf O O Hf O O O Hf Hf O Hf O Hf Hf Hf Hf O Hf O O Hf O O O Hf Hf Hf O O O O O O O O O O O O Hf Hf O Hf Hf O O O Hf O O Hf O O O O O Hf O O O O O O Hf O O Hf O O O O Hf O Zr O V O O O O O V O O O O O O V O Zr O O O O Zr Zr V", "tags": "00000010100110011001011100111000000101111111001101010010101110101011111111121122221111221121212211222221111222121122121111112121212212212211222211111111111111111111111111", "positions_angstrom": [[5.554, 1.892, 6.437], [6.562, 4.452, 5.929], [10.26, 9.547, 7.874], [0.335, 1.472, 8.993], [4.855, 10.169, 7.801], [3.696, 0.195, 5.461], [8.915, 5.032, 12.083], [0.95, 10.071, 5.547], [5.584, 9.505, 16.969], [6.982, 8.707, 7.902], [5.445, 3.518, 6.731], [8.035, 4.553, 20.338], [3.0, 8.985, 10.42], [2.313, 3.588, 6.365], [0.058, 5.784, 8.14], [3.492, 7.489, 9.973], [0.585, 7.96, 14.997], [0.138, 5.9, 6.525], [1.889, 1.726, 8.597], [9.449, 4.611, 19.592], [4.656, 7.613, 8.706], [2.069, 6.662, 9.716], [0.136, 8.5, 13.522], [8.788, 0.577, 9.647], [2.177, 0.62, 5.921], [10.296, 10.442, 9.203], [6.565, 6.957, 15.326], [4.638, 0.739, 11.58], [7.918, 3.436, 9.612], [8.821, 9.131, 5.844], [3.919, 3.954, 6.273], [5.776, 3.847, 8.321], [0.394, 7.495, 6.176], [2.238, 0.575, 7.529], [6.264, 9.827, 5.661], [6.083, 0.097, 11.333], [7.304, 8.705, 6.289], [3.265, 1.545, 11.386], [0.5, 6.016, 9.698], [0.537, 3.864, 13.122], [3.99, 0.63, 18.36], [6.197, 5.394, 10.319], [1.436, 8.458, 12.519], [10.152, 3.995, 11.79], [7.601, 5.665, 6.371], [6.919, 4.729, 9.125], [8.352, 2.02, 10.361], [6.491, 10.096, 12.87], [7.612, 5.646, 7.993], [3.457, 3.002, 12.059], [9.173, 5.46, 5.924], [7.033, 1.43, 11.188], [2.057, 3.175, 7.912], [10.387, 9.056, 6.332], [0.488, 9.658, 10.4], [5.102, 0.3, 6.317], [4.327, 3.817, 13.204], [5.566, 8.991, 8.667], [0.526, 4.612, 10.536], [1.785, 9.534, 11.365], [5.753, 6.162, 11.641], [7.103, 7.134, 5.834], [5.214, 5.105, 12.728], [1.957, 2.213, 5.498], [8.807, 6.626, 11.816], [1.336, 4.87, 6.015], [4.421, 6.998, 11.222], [7.169, 6.973, 11.946], [2.133, 0.514, 11.975], [9.752, 6.86, 10.449], [2.915, 1.698, 9.828], [6.0, 9.505, 10.164], [3.133, 0.961, 20.209], [7.023, 6.153, 18.15], [7.695, 1.108, 16.762], [1.383, 7.224, 23.007], [1.682, 1.931, 14.843], [9.46, 1.689, 18.3], [8.382, 5.859, 24.483], [10.133, 4.559, 24.112], [4.885, 1.975, 23.01], [4.885, 5.856, 24.479], [1.405, 4.531, 18.557], [10.097, 8.156, 17.844], [10.218, 1.326, 20.121], [6.68, 2.766, 20.229], [6.631, 9.808, 24.109], [6.636, 4.563, 24.11], [3.212, 8.138, 17.962], [6.064, 9.868, 20.593], [6.631, 8.335, 22.717], [1.088, 5.746, 16.687], [1.382, 1.973, 23.011], [1.461, 1.686, 21.022], [1.382, 8.664, 24.532], [8.381, 0.606, 24.486], [8.515, 2.986, 16.861], [10.071, 7.939, 19.941], [10.131, 9.81, 24.11], [3.134, 3.085, 22.726], [10.133, 3.085, 22.724], [8.38, 8.665, 24.529], [4.886, 3.416, 24.536], [2.88, 3.019, 19.059], [1.55, 3.335, 16.966], [6.603, 0.695, 19.258], [9.543, 9.898, 19.627], [4.879, 0.606, 24.482], [10.133, 8.335, 22.72], [3.133, 8.336, 22.72], [10.442, 5.926, 19.487], [8.382, 7.223, 23.005], [5.704, 1.158, 17.351], [1.441, 7.826, 20.681], [4.882, 7.224, 23.005], [3.134, 4.559, 24.112], [8.4, 1.936, 20.907], [1.384, 5.855, 24.48], [3.01, 5.637, 19.017], [6.702, 6.328, 20.203], [2.893, 10.281, 16.086], [0.126, 3.52, 19.916], [4.482, 4.065, 18.328], [9.848, 3.05, 15.425], [8.384, 3.416, 24.536], [9.282, 4.381, 17.999], [10.13, 5.807, 22.524], [6.686, 8.362, 19.658], [8.383, 1.973, 23.012], [4.085, 9.557, 20.401], [1.382, 3.413, 24.539], [3.125, 0.558, 22.525], [7.184, 4.282, 15.99], [3.133, 5.808, 22.526], [10.128, 0.557, 22.527], [3.256, 7.57, 19.874], [4.882, 8.664, 24.533], [6.63, 0.558, 22.526], [9.113, 10.25, 17.523], [8.489, 7.18, 20.881], [1.38, 0.605, 24.484], [6.634, 5.808, 22.522], [6.636, 3.086, 22.722], [3.131, 9.811, 24.11], [5.818, 0.644, 15.127], [10.344, 1.198, 14.587], [5.519, 4.514, 20.003], [10.468, 7.066, 16.413], [4.935, 1.841, 20.873], [6.395, 2.978, 18.224], [5.539, 2.754, 13.581], [8.144, 9.193, 16.013], [4.874, 5.392, 16.852], [6.518, 5.741, 16.557], [9.455, 7.534, 12.974], [4.29, 8.246, 15.23], [8.077, 1.598, 14.051], [0.05, 0.306, 16.303], [9.137, 6.359, 15.939], [9.511, 2.526, 11.413], [6.497, 1.311, 13.733], [1.494, 0.662, 18.832], [6.475, 8.933, 15.153], [10.142, 10.023, 13.522], [4.885, 7.023, 20.874], [4.288, 2.541, 16.829], [3.268, 4.262, 14.323], [2.4, 1.462, 17.199], [1.392, 3.92, 14.976], [3.882, 9.028, 16.628]]}, "structure_after_r2SCAN": {"cell_angstrom": [10.5, 10.5, 30.0], "elements": "O O O O O O O O O O Si O O Si O Si O Si Si Si O O Si O Si Si O O O O O O O O O Si Si Si Si O O O O Si Si Si Si O O O O O O Si O Si Si Si O Si Si O O O Si O O O O O O O Hf O O Hf O O O Hf Hf O Hf O Hf Hf Hf Hf O Hf O O Hf O O O Hf Hf Hf O O O O O O O O O O O O Hf Hf O Hf Hf O O O Hf O O Hf O O O O O Hf O O O O O O Hf O O Hf O O O O Hf O Zr O V O O O O O V O O O O O O V O Zr O O O O Zr Zr V", "tags": "00000010100110011001011100111000000101111111001101010010101110101011111111121122221111221121212211222221111222121122121111112121212212212211222211111111111111111111111111", "positions_angstrom": [[5.554, 1.892, 6.437], [6.562, 4.452, 5.929], [10.26, 9.547, 7.874], [0.335, 1.472, 8.993], [4.855, 10.169, 7.801], [3.696, 0.195, 5.461], [8.96, 5.044, 12.046], [0.95, 10.071, 5.547], [5.823, 9.502, 16.761], [6.982, 8.707, 7.902], [5.445, 3.518, 6.731], [8.31, 4.564, 20.14], [3.026, 9.018, 10.351], [2.313, 3.588, 6.365], [0.058, 5.784, 8.14], [3.507, 7.504, 9.967], [0.728, 7.983, 14.886], [0.138, 5.9, 6.525], [1.889, 1.726, 8.597], [9.718, 4.613, 19.387], [4.656, 7.613, 8.706], [2.093, 6.668, 9.703], [0.213, 8.511, 13.437], [8.79, 0.583, 9.646], [2.177, 0.62, 5.921], [10.296, 10.442, 9.203], [6.826, 6.943, 15.048], [4.676, 0.686, 11.561], [7.905, 3.438, 9.622], [8.821, 9.131, 5.844], [3.919, 3.954, 6.273], [5.776, 3.847, 8.321], [0.394, 7.495, 6.176], [2.238, 0.575, 7.529], [6.264, 9.827, 5.661], [6.127, 0.064, 11.316], [7.304, 8.705, 6.289], [3.327, 1.537, 11.369], [0.529, 6.025, 9.685], [0.641, 3.891, 13.034], [4.209, 0.564, 18.099], [6.181, 5.464, 10.259], [1.51, 8.417, 12.428], [10.198, 4.01, 11.755], [7.601, 5.665, 6.371], [6.919, 4.729, 9.125], [8.371, 2.03, 10.366], [6.62, 10.057, 12.801], [7.612, 5.646, 7.993], [3.579, 2.992, 12.014], [9.173, 5.46, 5.924], [7.057, 1.432, 11.205], [2.057, 3.175, 7.912], [10.387, 9.056, 6.332], [0.513, 9.669, 10.383], [5.102, 0.3, 6.317], [4.444, 3.824, 13.156], [5.566, 8.991, 8.667], [0.548, 4.608, 10.481], [1.827, 9.547, 11.325], [5.79, 6.215, 11.608], [7.103, 7.134, 5.834], [5.281, 5.137, 12.669], [1.957, 2.213, 5.498], [8.85, 6.638, 11.791], [1.336, 4.87, 6.015], [4.449, 7.061, 11.225], [7.221, 7.001, 11.891], [2.174, 0.52, 11.956], [9.796, 6.877, 10.427], [2.931, 1.69, 9.814], [6.045, 9.489, 10.141], [3.409, 0.99, 19.974], [7.248, 6.128, 17.899], [7.923, 1.068, 16.556], [1.665, 7.216, 22.765], [1.887, 1.965, 14.697], [9.678, 1.672, 18.092], [8.664, 5.851, 24.24], [10.415, 4.551, 23.869], [5.167, 1.967, 22.768], [5.167, 5.848, 24.237], [1.708, 4.519, 18.406], [10.303, 8.118, 17.668], [10.492, 1.316, 19.898], [6.955, 2.763, 20.025], [6.913, 9.8, 23.867], [6.917, 4.555, 23.868], [3.441, 8.156, 17.75], [6.335, 9.816, 20.38], [6.913, 8.327, 22.475], [1.293, 5.705, 16.475], [1.664, 1.965, 22.769], [1.738, 1.683, 20.782], [1.663, 8.656, 24.29], [8.662, 0.598, 24.244], [8.691, 2.966, 16.72], [10.348, 7.933, 19.769], [10.412, 9.802, 23.868], [3.416, 3.077, 22.483], [10.415, 3.077, 22.481], [8.662, 8.657, 24.287], [5.168, 3.408, 24.294], [3.19, 3.029, 18.869], [1.763, 3.314, 16.836], [6.851, 0.679, 19.068], [9.825, 9.884, 19.422], [5.161, 0.598, 24.239], [10.415, 8.327, 22.478], [3.414, 8.328, 22.477], [10.715, 5.924, 19.266], [8.664, 7.215, 22.762], [5.952, 1.134, 17.175], [1.728, 7.805, 20.462], [5.164, 7.216, 22.763], [3.416, 4.551, 23.87], [8.676, 1.943, 20.671], [1.665, 5.847, 24.238], [3.321, 5.651, 18.774], [6.976, 6.324, 19.954], [3.102, 10.27, 15.832], [0.395, 3.517, 19.703], [4.772, 4.093, 18.1], [10.052, 3.016, 15.301], [8.665, 3.408, 24.294], [9.491, 4.375, 17.808], [10.412, 5.799, 22.282], [6.957, 8.356, 19.379], [8.665, 1.965, 22.769], [4.36, 9.558, 20.156], [1.664, 3.405, 24.297], [3.407, 0.55, 22.283], [7.432, 4.273, 15.735], [3.415, 5.8, 22.283], [10.41, 0.549, 22.284], [3.541, 7.592, 19.664], [5.164, 8.656, 24.291], [6.912, 0.55, 22.283], [9.329, 10.228, 17.328], [8.748, 7.191, 20.647], [1.662, 0.597, 24.242], [6.916, 5.8, 22.28], [6.917, 3.078, 22.48], [3.413, 9.803, 23.868], [6.011, 0.686, 14.97], [10.577, 1.216, 14.433], [5.803, 4.515, 19.776], [10.65, 7.033, 16.265], [5.195, 1.862, 20.633], [6.688, 2.971, 18.003], [5.699, 2.813, 13.503], [8.373, 9.17, 15.817], [5.125, 5.371, 16.564], [6.77, 5.731, 16.288], [9.512, 7.542, 12.94], [4.541, 8.241, 15.041], [8.242, 1.649, 13.889], [0.271, 0.268, 16.111], [9.318, 6.338, 15.778], [9.548, 2.542, 11.382], [6.668, 1.366, 13.588], [1.744, 0.691, 18.595], [6.704, 8.914, 14.944], [10.24, 10.034, 13.373], [5.176, 7.036, 20.632], [4.548, 2.537, 16.649], [3.392, 4.279, 14.266], [2.652, 1.448, 16.958], [1.512, 3.979, 14.902], [4.112, 9.052, 16.424]]}, "run_times": ["melt and quench of 2 cells with the learned potential PET-MAD, 64 runs (170 atoms): 2,926 to 6,431 s each on 4 vCPUs (AMD EPYC, Intel Xeon).", "r²SCAN relaxation, 128 runs (170 atoms): 110 to 1,240 s each on 16 vCPUs (AMD EPYC, Intel Xeon).", "HSE06 single point, 3 runs (170 atoms): 637 to 2,384 s each on 16 vCPUs (AMD EPYC, Intel Xeon)."]}